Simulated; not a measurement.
{"formula": "SrCa2BiN", "space_group": "P4/mmm", "property": "point defect", "of": {"defect": "V on Ca's site"}, "method": {"name": "r²SCAN+rVV10 supercell at one k-point, searched from several starting structures in PBEsol, relaxed in VASP, given its energies by single points in our DFT code, corrected for its size, and set against HSE06's band edges", "program": "VASP 6.6.1 for the supercells' structures, with our DFT code for their energies, our DFT code for the band edges and the permittivity, and pydefect 0.10.1 for the correction", "known_error": "Twenty-nine levels of Ti to Cu, nearly all in tetrahedral semiconductors, were 0.2 eV from measured ones on average, but both in gaps of over 3.5 eV were 0.8 too high; formation energies were 0.5 eV off for Schottky and Frenkel pairs, nearly all in halides, and a like calculation of neutral oxygen vacancies was 0.8 eV off. All those tests but the oxygen vacancies' had VASP's energies for the supercells, and not our DFT code's. The cells weren't relaxed again in our DFT code, which would usually change the energies only slightly. A capture's relaxation and emission peak are more sensitive to that."}, "notes": ["N₂ is taken as no richer than at 1000 K and 1 bar, and all else is at 0 K.", "The remaining notes are on the crystal's structure and ground state.", "The ground state's two gaps alone don't show whether spin–orbit coupling has inverted the bands.", "Without spin–orbit coupling, the gap in r²SCAN+rVV10 of a compound of Pb, Bi or Po can be far wider than the real one, as it is in PbTe and Bi₂Te₃.", "With spin–orbit coupling a gap in r²SCAN+rVV10 is usually too narrow, unless the bands are inverted, so it needn't be nearer the real one than the gap without."], "caution": "Some of these results are doubtful; see the notes after them.", "values": {"host_band_gap_eV": 0.83, "stable_charges": [2, 1, 0], "further_charges_may_be_stable": true, "transition_levels": [{"charges": "+2/+1", "above_valence_band_eV": 0.39, "below_conduction_band_eV": 0.44}, {"charges": "+1/0", "above_valence_band_eV": 0.61, "below_conduction_band_eV": 0.22}], "formation_energy_with_fermi_level_at_valence_band_top_eV": {"+3": 1.67, "+2": 1.24, "+1": 1.63, "0": 2.24}, "formation_energy_with_fermi_level_in_mid_gap_eV": 2.05, "growth_for_these_energies": {"favours_the_defect": "most", "chemical_potentials_from_elements_at_0_K_eV": {"V": -0.59, "Ca": -0.24}, "in_equilibrium_with": ["the phases into which the crystal would decompose, in its place", "elemental Sr", "solid Ca₃BiN from the Materials Project", "solid Sr₃BiN from the Materials Project", "solid Sr₅Bi₃ from the Materials Project", "solid Sr₂VN₃ from the Materials Project"]}, "unpaired_electrons": {"+2": 1, "+1": 2, "0": 3}, "capture_of_a_carrier": {"charge_before": 2, "captures": "electron", "zero_phonon_line_eV": 0.44, "relaxation_energy_eV": null, "mean_phonon_energy_meV": null, "huang_rhys_factor": null, "classical_barrier_to_nonradiative_capture_eV": null, "emission_peak_if_radiative_eV": null, "emission_width_at_300_K_eV": null}}, "structure": {"cell": {"a": 4.905, "c": 5.155}, "sites": [["Sr", "1a", 0, 0, 0], ["Ca", "2e", 0, 0.5, 0.5], ["Bi", "1c", 0.5, 0.5, 0], ["N", "1b", 0, 0, 0.5]], "relaxed_in": "r²SCAN+rVV10", "starting_structure": "a calculated one from the Alexandria database"}, "ground_state": {"method": "r²SCAN+rVV10", "program": "our DFT code", "energy_above_hull_meV_per_atom": 20, "magnetic_order": "none"}, "notes_on_the_results": {"notes": ["Charges from +3 to −1 were calculated, in a supercell of 50 atoms whose images lie 11.1 Å apart. There, at one mean-value k-point, away from Γ, VASP relaxed 23 defect structures with PBEsol, and then, with r²SCAN+rVV10, the best at each charge that the defect held. A relaxation stops, often at its first step in the second functional, once it is predicted to gain under 4 meV more in the first or 8 meV in the second, and that gain is counted. One that runs out of steps may have up to 50 meV left. The size correction (after Kumagai and Oba) uses a static permittivity of 24 to 31 by axis, from our DFT code's perturbation theory with r²SCAN. That functional gives this crystal a direct gap of only 0.51 eV, so the permittivity is a rough one, from a coarse k-mesh that avoids the points of high symmetry.", "Aligned by the mean electrostatic potential, HSE06's valence-band top lies 0.32 eV below r²SCAN+rVV10's, and its conduction-band bottom 0.06 eV above r²SCAN+rVV10's, whose gap is 0.45 eV with the supercell's settings. These values leave out spin–orbit coupling, which narrows the ground state's gap by 0.30 eV. Unless it is said below, a deep level stays put while those edges move, so its depth changes by that edge's shift.", "The formation energies and levels are from single points in our DFT code with r²SCAN+rVV10, at the same k-point, on the structures that VASP relaxed: the perfect cell's and the defect's at charges of +3, +2, +1, 0 and −1. The elements' energies are our DFT code's too, as the chemical potentials are. The structures, the spins, the orbitals that decide which states count and the relaxation that follows a capture are VASP's. So are r²SCAN's own gap and band edges above.", "At a charge of +2, with one unpaired electron and 83% of the atoms' spin on one V, it has 2 N at 1.81 Å, where Ca had 2 N at 2.45 Å, and lies 0.6 Å off the site, and 2 N atoms have moved 0.7 to 0.8 Å towards the defect's site. At a charge of +1, with two unpaired electrons and 83% of the atoms' spin on one V, it has 2 N at 1.89 Å, where Ca had 2 N at 2.45 Å. At a charge of 0, with three unpaired electrons and 85% of the atoms' spin on one V, it has 2 N at 1.92 Å, where Ca had 2 N at 2.45 Å.", "These energies put the crystal 20 meV per atom above its competing phases of other formulas, which is within the functional's error, so it is taken as level with them, which narrows the chemical potentials' range or fixes them.", "At a charge of +2 the defect can capture an electron from the conduction-band bottom, which frees 0.44 eV. The energy that the atoms then give to phonons is uncertain, since before they move the captured carrier may lie partly in a band, so it isn't given, and nor is what follows from it. Any error in HSE06's gap passes into these energies. Transitions within V's own d or f shells weren't calculated.", "Where V has a partly filled d or f shell, its levels are less sure, since r²SCAN misplaces such a shell. At a charge of −1 a state with two unpaired electrons lay lowest in PBEsol, but had some of its charge in a band. So the one that was kept, with no unpaired electrons, may be an excited state, and that charge more stable than it seems.", "With the Fermi level at the valence-band top, the formation energy is 4.38 eV at a charge of −1. By these runs that charge is never stable, and in a larger cell the defect may not keep it.", "The charge +1 is stable by only 0.11 eV, which is within this method's error, so it may not be stable at all. Only the nearest neighbours are listed, so longer bonds may be left out."]}, "run_times": {"this_property": ["Our DFT code, r²SCAN single point, 2 runs (5 atoms): 6 s (5×5×5 k-mesh) and 8 s (320 k-points) on 4 vCPUs (AMD EPYC).", "Our DFT code, r²SCAN single point with band energies, 2 runs (5 atoms, 192 k-points): 6 s (bands at 3 k-points) and 10 s (bands at 113 k-points) on 4 vCPUs (AMD EPYC).", "Our DFT code, HSE06 single point (5 atoms, 128 k-points): 16 s on 16 vCPUs (Intel Xeon).", "Our DFT code, r²SCAN single point with band energies (5 atoms, 216 k-points, bands at 4 k-points): 5 s on 4 vCPUs (Intel Xeon).", "Our DFT code, r²SCAN DFPT permittivity and Born charges with their ground state (5 atoms, 5×5×5 k-mesh): 3.0 min on 4 vCPUs (Intel Xeon).", "Our DFT code, r²SCAN DFPT Γ-point phonons with their ground state (5 atoms, 5×5×5 k-mesh): 9.0 min on 4 vCPUs (Intel Xeon).", "pydefect, finite-size charge corrections, 26 runs: 2 to 4 s each on 4 vCPUs, summing to 73 s.", "Our DFT code, r²SCAN+rVV10 single point, 6 runs (50 atoms, 1 k-point): from 8 s to 2.0 min (spin-polarised) on 4 vCPUs (Intel Xeon), summing to 7.5 min.", "Our DFT code, r²SCAN+rVV10 single point with band energies (5 atoms, 216 k-points, bands at 4 k-points): 5 s on 4 vCPUs (Intel Xeon).", "Its runs, timed or not, include those on the perfect crystal, and any on an element, but not those behind its hull of competing phases."]}}